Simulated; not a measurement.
{"subject": "Diffusion of one Re adatom on 4H-SiC(0001), with one H on each top Si atom", "series": ["Adatoms on 4H-SiC(0001), with one H on each top Si atom, in which the adatom changes"], "substrate": "The cell has C₄₈H₂₄Si₄₈ and one adatom, in 10.65 × 10.65 Å at 120°, and is 26.3 Å high. The slab was cut from the bulk crystal, with 4 bilayers and an H-capped back. The lowest bilayer and its H are held. Its lattice constants are r²SCAN+rVV10's. It ends on a hexagonally stacked bilayer, which is one of this polytype's two sorts of terrace. The clean slab was relaxed in each semilocal method, also from one random shake, which found nothing lower by over 0.02 eV.", "method": {"r²SCAN+rVV10": "Plane-wave PAW in the DFT code, with a cutoff of 510 eV (the middle of a smooth one), 2 × 2 k-points centred on Γ, Gaussian smearing of 0.01 eV extrapolated to zero, and a dipole correction. Spin is collinear, with a free moment. Each site and saddle is converged to 0.03 eV/Å on DFT's own forces, and each saddle's DFT curvature along its path is negative or nearly zero, unless a doubt says otherwise. Forces had an SCF tolerance of 1e-6 eV an atom, which is looser than the default. Each energy had the default, and the program's search for lower electronic states.", "rev-vdW-DF2": "Converged in the same way in the same cell, with a cutoff of 510 eV. Its points began at r²SCAN+rVV10's, and it had no search of its own for other sites or paths.", "PBEsol": "Converged in the same way in the same cell, with a cutoff of 510 eV. Its points began at r²SCAN+rVV10's, and it had no search of its own for other sites or paths.", "HSE06+D3(BJ)": "Single points on r²SCAN+rVV10's structures, at 510 eV, with the search for lower electronic states. D3 has its published weights, under which its coefficients can jump along a path, so the barriers are HSE06's without it. Only each route's highest saddle was repeated.", "search": "The learned potential PET-MAD-S v1.6.0, corrected to this case's 88 r²SCAN+rVV10 points, proposed the structures. From 6 unlike places it found 0 sites and traced 0 paths between sites. Exchange with the surface's atoms isn't covered. Every energy here is DFT's, but which sites a saddle joins, and the stability of each point in other directions, rest on that corrected potential. Two uncorrected potentials also relaxed starts on and between the surface's caps, and gave no new low site. Routes that stop at a minimum beneath the surface weren't sought.", "left_out": "The energies have no zero-point or thermal part, and no spin–orbit coupling. The cell is neutral, and the surface has no defects but those named."}, "known_errors": ["Against 87 measured barriers on flat faces, mostly of metals, r²SCAN+rVV10's median error is 26% (0.08 eV), more often too high than too low, which misses our mark of 20%. Between cases that share an adatom or a substrate and differ by over 0.1 eV, it has the right order in 169 of 186 pairs, with a mean error of 47% of the mean difference. The measurements have errors too, and those of different laboratories sometimes differ severalfold. Only 9 of them aren't on metals (Ge(001), Si(001), TiO2(110), graphene), and there the median error is 31% (0.09 eV), or 26% in PBEsol.", "Against 26 measured adsorption energies of metal atoms, nearly all on metals, r²SCAN+rVV10's median error is 26% (0.53 eV; always guessing the measured median gives 15%), and it binds too strongly in 21. That misses our mark of 10%.", "A harder search from other starts, begun on another potential, was made for 19 random cases of this sort (4 slower ones, on the less symmetric faces above all, had not ended, and may do worse). It changed 1 of 18 barriers by over 0.03 eV (+0.12 eV), and 3 more had a value in only one of the searches. Rearranged structures are only met by chance, and it met one over 0.1 eV below the usual search's lowest in 4 of those cases. In one its lowest site was 0.1 eV (3%) lower.", "Thicker or wider slabs of this sort weren't tried with an adatom."], "meanings": "An adsorption energy is from the clean slab and the free atom, and is negative where the atom binds. A barrier for hopping is the highest saddle on the lowest route that was found from the adatom's lowest site to a copy of it, less that site's energy. A structure counts as rearranged, and not as a site, if an atom of the slab has left its place, or if the adatom lies over 2 Å below where it would touch the slab from above (by covalent radii). Hydrogen isn't counted in that height, and at a site the hydrogens may have turned, and one may have left its atom, by up to 4.2 Å.", "energies_eV": {"adsorption energy in the rearranged structure": {"r²SCAN+rVV10": -3.146, "rev-vdW-DF2": -3.281, "PBEsol": -4.186, "HSE06+D3(BJ)": -2.927}}, "not_found": ["r²SCAN+rVV10 has no barrier for hopping in the easiest direction, as the starts that were followed sank or reacted on the learned potential. That is no proof that DFT has no site on the surface."], "agreement_between_methods": ["They agree on the sign of each energy that more than one of them gives."], "sites_and_saddles_in_r²SCAN+rVV10": {"rearranged structure": {"nearest_neighbours_A": "1 H at 1.66, 1 H at 1.67, 1 H at 1.85, 1 Si at 2.36, 1 Si at 2.38, 1 C at 2.40, 1 Si at 2.56", "height_over_the_clean_slab's_outermost_atom_A": 0.18, "most_displaced_atom_of_the_slab": "H, by 2.50 Å, with its neighbours 1 Re at 1.67 Å", "adatom's_Bader_charge_e": 0.13, "adatom's_Hirshfeld_moment_muB": 0.81, "cell's_moment_muB": 1.0, "highest_filled_and_lowest_empty_level_at_the_sampled_k_points_from_the_vacuum_eV": {"r²SCAN+rVV10": [-5.79, -4.56], "HSE06+D3(BJ)": [-6.21, -4.09]}, "atoms_around_the_adatom_A": "Re 0.00 0.00 0.00; H 1.48 -0.58 0.48; H -0.01 0.07 1.67; H -1.85 0.01 -0.08; Si 0.78 -1.49 -1.66; Si 0.79 1.52 -1.66; C -0.12 0.02 -2.39; Si -1.86 0.01 -1.76; H 3.56 0.02 -0.17; H -1.87 -3.05 -0.16; H -1.87 3.08 -0.16; C 2.57 -1.53 -2.26; C 2.57 1.55 -2.27; C -0.08 -3.06 -2.27; C -0.08 3.09 -2.26; Si 3.46 0.01 -1.65; C -2.76 -1.53 -2.28; C -2.76 1.55 -2.28; Si -1.86 -3.06 -1.65; Si -1.86 3.08 -1.65"}}, "clean_surface": {"band_edges_on_a_Γ_centred_3x3_mesh_from_the_vacuum_eV": {"r²SCAN+rVV10": [-6.13, -3.29], "HSE06+D3(BJ)": [-6.49, -3.07]}, "the_same_at_the_k_points_of_the_adatom's_runs,_which_can_miss_the_edges": {"r²SCAN+rVV10": [-6.13, -3.29], "HSE06+D3(BJ)": [-6.49, -3.07]}}, "free_atom": {"moment_muB": {"r²SCAN+rVV10": 5.0, "rev-vdW-DF2": 5.0, "PBEsol": 5.0, "HSE06+D3(BJ)": 5.0}}, "run_times": ["r²SCAN+rVV10 relaxation of a clean slab (120 atoms): 69 s on 16 vCPUs (AMD EPYC).", "search for sites and paths on the learned potential PET-MAD-S v1.6.0 (121 atoms): 547 s on 16 vCPUs (AMD EPYC).", "r²SCAN+rVV10 single points that steer the search in the DFT code, 15 runs (121 atoms): 12 to 34 s each on one H100.", "search for sites and paths on the learned potential PET-MAD-S v1.6.0, corrected to the DFT points so far, 5 runs (121 atoms): 86 to 7,719 s each on 16 vCPUs (AMD EPYC, Intel Xeon).", "r²SCAN+rVV10 points that settle a minimum, and its search for lower states, in the DFT code, 5 runs (121 atoms): 75 to 101 s each on one H100.", "r²SCAN+rVV10 points that settle a saddle, and its search for lower states, in the DFT code (121 atoms): 80 s on one H100.", "search for sites between the caps, on the learned potential PET-MAD-S v1.6.0 (121 atoms): 100 s on 16 vCPUs (AMD EPYC).", "search for sites between the caps, on the learned potential PET-OMat-S v1.0.0 (121 atoms): 76 s on 16 vCPUs (AMD EPYC).", "r²SCAN+rVV10 single point of a clean slab, with the search for lower states, in the DFT code (120 atoms): 82 s on 16 vCPUs (AMD EPYC).", "r²SCAN+rVV10 states of a free atom in the DFT code (1 atoms): 32 s on 8 vCPUs (AMD EPYC).", "r²SCAN+rVV10 single point of a clean slab, for its band edges, in the DFT code (120 atoms): 12 s on one H200.", "rev-vdW-DF2 relaxation of a clean slab, 2 runs (120 atoms): 32 to 186 s each on 16 vCPUs (Intel Xeon, Intel Xeon 6975P-C).", "rev-vdW-DF2 single point of a clean slab, with the search for lower states, in the DFT code (120 atoms): 129 s on 16 vCPUs (Intel Xeon).", "rev-vdW-DF2 states of a free atom in the DFT code (1 atoms): 25 s on 8 vCPUs (AMD EPYC).", "rev-vdW-DF2 points that settle a minimum, and its search for lower states, in the DFT code (121 atoms): 47 s on one H100.", "PBEsol relaxation of a clean slab, 2 runs (120 atoms): 14 to 62 s each on 16 vCPUs (AMD EPYC, Intel Xeon 6975P-C).", "PBEsol single point of a clean slab, with the search for lower states, in the DFT code (120 atoms): 102 s on 16 vCPUs (Intel Xeon).", "PBEsol states of a free atom in the DFT code (1 atoms): 14 s on 8 vCPUs (AMD EPYC).", "PBEsol points that settle a minimum, and its search for lower states, in the DFT code (121 atoms): 40 s on one H100.", "HSE06+D3(BJ) single point of a clean slab, with the search for lower states, in the DFT code (120 atoms): 382 s on 32 vCPUs (AMD EPYC).", "HSE06+D3(BJ) states of a free atom in the DFT code (1 atoms): 29 s on 8 vCPUs (AMD EPYC).", "HSE06+D3(BJ) single point of a clean slab, for its band edges, in the DFT code (120 atoms): 96 s on 32 vCPUs (AMD EPYC 9755).", "HSE06+D3(BJ) single points, with the search for lower states, in the DFT code (121 atoms): 35 s on one H100."]}